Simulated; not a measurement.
{"formula": "ZrVTe4", "space_group": "P2/m", "property": "plasma frequency and Fermi velocity", "method": {"name": "r²SCAN+rVV10", "program": "The DFT code and BoltzTraP2 26.3.1", "known_error": "In our tests on 28 metals, its plasma frequencies missed the measured ones by 13% in the median and were mostly too high, most of all in the magnets Fe and FeSn, at 1.7 and 2.6 times the measured."}, "notes": ["BoltzTraP2 interpolated the bands from 868 irreducible k-points. The sums over the Fermi surface are at 300 K, without spin–orbit coupling. The plasma frequency is Drude's, unscreened. All electrons are taken to have one mean free path λ, which isn't calculated. Correlations that make electrons heavier are left out.", "These are the figures of the magnetic order that is given, and can change much with that order.", "The remaining notes are on the crystal's structure and ground state.", "r²SCAN+rVV10 can give a metal moments that are too large, or that the real one lacks, and can choose the wrong order."], "structure": {"cell": {"a": 6.677, "b": 3.819, "c": 6.633, "beta": 90.16}, "sites": [["Zr", "1a", 0, 0, 0], ["V", "1e", 0.5, 0.5, 0], ["Te", "2m", 0.3467, 0, 0.7443], ["Te", "2n", 0.1777, 0.5, 0.2694]], "relaxed_in": "r²SCAN+rVV10", "starting_structure": "a calculated one, made by putting other elements into a structure from the Materials Project or the Crystallography Open Database and relaxing it with the learned potential PET-OMat"}, "values": {"plasma_frequency_eV": 2.54, "rms_fermi_velocity_1e5_m_per_s": 4.47, "resistivity_times_mean_free_path_1e-16_ohm_m2": 37.7, "lowest_plasma_frequency_eV": 2.07, "highest_plasma_frequency_eV": 2.8, "resistivity_times_mean_free_path_along_best_axis_1e-16_ohm_m2": 32.7, "resistivity_times_mean_free_path_along_worst_axis_1e-16_ohm_m2": 54.3, "spin_polarisation_of_current_percent": -22}, "ground_state": {"method": "r²SCAN+rVV10", "program": "dft", "energy_above_hull_meV_per_atom": 74, "magnetic_order": "ferromagnetic"}, "notes_on_the_results": {"notes": ["The plasma frequency is 2.80 eV along b, 2.68 at 20° from a and 2.07 at 20° from the normal to the ab plane, with a root mean square of 2.54.", "The resistivity times λ is 32.7 × 10⁻¹⁶ Ω m² at 12° from [10−1], 32.8 along b and 54.3 at 13° from [101], with a harmonic mean of 37.7.", "The mean plasma frequency is 1.59 eV for the majority spin and 1.98 eV for the minority spin, which add in squares. In these sums the two spins have 0.25 and 0.10 states per eV and atom, with root-mean-square velocities of 3.32 and 6.49 × 10⁵ m/s. With one relaxation time, the current's spin polarisation is 22%, in favour of the minority spin."]}, "run_times": {"this_property": ["r²SCAN+rVV10 single point with band energies, 5 runs (6 atoms, 512 k-points, spin-polarised): from 12 s (bands at 320 k-points) to 36 s (bands at 868 k-points) on 16 vCPUs (AMD EPYC), summing to 1.8 min.", "BoltzTraP2, band interpolation and Boltzmann transport, 3 runs (6 atoms): from 8 s (9 bands, 325 irreducible k-points) to 10 s (9 bands, 868 irreducible k-points) on 4 vCPUs (AMD EPYC), summing to 27 s.", "Together these used 31 vCPU-minutes."]}}